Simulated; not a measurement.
{"formula": "K2AmCl6", "space_group": "P2_1/c", "property": "refractive index and optical absorption", "method": {"name": "r²SCAN+rVV10 by independent particles, moved to HSE06's gap, without excitons, local fields, phonons or spin–orbit coupling", "program": "dft", "known_error": "We have no test on magnets, and in our tests on 54 other crystals with direct gaps over 1.2 eV, it missed the refractive index measured below the gap by 3% on average."}, "notes": ["Spin–orbit coupling, which is left out, splits a partly filled f shell, and may change the gap and this spectrum markedly.", "The onsets share the error of HSE06's gap. We have no test on such magnets, and in our tests on four magnetic dioxides of actinides HSE06 missed the measured gap by 0.3 eV on average.", "Coordinates of k are in the reciprocal axes of the conventional cell.", "The remaining notes are on the crystal's structure and ground state.", "Nearly all the compounds of Am from which the hull is built are copies of like elements' compounds, so a missing competing phase is likelier than usual.", "A partly filled 5f shell has several states in r²SCAN, and a calculation can end in one that is up to 0.1 eV per atom above the lowest, with another gap and another ranking of the magnetic orders. In our tests against measurement, r²SCAN bound trivalent americium too weakly, by about 0.8 eV for each Am atom, and tetravalent by 0.4. So it can make americium divalent where it really isn't.", "r²SCAN puts the filled 5f levels of americium too high and the empty ones too low, so the real gap may be much wider than r²SCAN's, as it was by 1.5 to 2 eV in our tests of three dioxides.", "r²SCAN+rVV10 can choose the wrong magnetic order, or give one to a crystal that really has none."], "caution": "Some of these results are doubtful; see the notes after them.", "structure": {"cell": {"a": 6.797, "b": 8.009, "c": 11.671, "beta": 123.57}, "sites": [["K", "4e", 0.2787, 0.0902, 0.7398], ["Am", "2a", 0, 0, 0], ["Cl", "4e", 0.1668, 0.0257, 0.2575], ["Cl", "4e", 0.2141, 0.7105, 0.0467], ["Cl", "4e", 0.3577, 0.1725, 0.0424]], "relaxed_in": "r²SCAN+rVV10", "starting_structure": "a guess, made by putting other elements into another crystal's structure, with its cell estimated from like compounds, by learned potentials and a fit to DFT's volumes"}, "values": {"refractive_index_at_long_wavelengths": 1.81, "electronic_permittivity": 3.29, "refractive_index_at_589_nm": 1.95, "refractive_index_at_589_nm_by_polarisation": {"along b": 1.81, "nearly perpendicular to the bc plane": 1.81, "at 4° from c": 2.21}, "birefringence_at_long_wavelengths": 0.048, "birefringence_at_589_nm": 0.401, "abbe_number": null, "onset_of_direct_absorption_at_1_per_μm_eV": 1.92, "onset_above_band_gap_eV": 0.15, "onset_of_direct_absorption_at_10_per_μm_eV": 2.78, "direct_absorption_at_589_nm_per_μm": 8.3, "efficiency_of_an_ideal_solar_cell_0.5_μm_thick_by_direct_absorption_percent": 20.0}, "ground_state": {"method": "r²SCAN+rVV10", "program": "dft", "energy_above_hull_meV_per_atom": 35, "magnetic_order": "ferromagnetic", "kind_of_order_is_decided_in_this_method": false}, "notes_on_the_results": {"notes": ["Every transition is moved up by 1.19 eV, which makes the least direct gap 1.83 eV, as in HSE06. The band gap in HSE06 is 1.77 eV, and without phonons nothing is absorbed between the two.", "The transition across r²SCAN+rVV10's least direct gap, at the zone-boundary point k = (0.5, 0, 0), is forbidden or nearly so: its Kane energy 2|p|²/m is under 0.01 eV. No transition at that point up to 3.0 eV higher has a mean Kane energy of 1 eV.", "Some polarisation reaches 1 per μm at 1.89 eV, and at 1.98 eV all of them do, a spread of 0.10 eV. The first polarisation lies along b and the last at 19° from a, 90° apart.", "Up to 9 eV, the mean ε₂, smoothed by 0.1 eV, has 6 peaks, of which the lowest in energy and the most prominent are 0.75 at 2.1 eV, 1.6 at 2.9 eV, 2.0 at 4.9 eV and 3.1 at 7.1 eV.", "Light of 589 nm lies above the direct gap, so the index there is the real part of a complex one, which we haven't tested and which can change fast with the wavelength. The mean index doesn't rise from 656 nm to 486, where it is 2.01 and 1.93, so it has no Abbe number.", "Sunlight (AM1.5G) offers 20.4 mA/cm² above the band gap of 1.77 eV, of which a film 500 nm thick on a mirror, with no reflection at its front, absorbs 14.8 by direct transitions. With only the radiative loss of a perfect absorber with that gap, a film's efficiency would be 20.0%. That is as uncertain as the absorption near the edge.", "The shift exceeds the gap that it corrects, so the strength of the absorption near the edge is uncertain. Where that absorption is strong, the index is uncertain too, even at long wavelengths. In a magnet one shift for all transitions is crude, and those within an ion's own shell, which colour many such crystals, are missing. With Am, spin–orbit coupling could lower the edge by anything from almost nothing to about 1.2 eV, and no value from this spectrum is corrected for that. If p, d or f levels of Am form a band edge, spin–orbit coupling mixes them, which can brighten a weak or forbidden transition, though not one that parity forbids, and can shrink the spread between polarisations. r²SCAN+rVV10 misplaces the f levels of Am, so the transitions from or to them are unreliable.", "The remaining notes are on the crystal's structure and ground state.", "The ground state's moments on americium are the spins alone, without the orbital moments that spin–orbit coupling brings. The real moments on americium, and their order, may be quite different, or they may vanish.", "The magnetic order is undecided, since the lowest states are too close to rank with confidence.", "The gap depends on the order: in r²SCAN+rVV10 and on the same k-points, another state, with opposed spins and no net moment, has a gap that is 0.10 eV wider."]}, "run_times": {"this_property": ["HSE06 single point with band energies, 2 runs (18 atoms, 12 k-points, bands at 6 k-points, spin-polarised): 12 to 13 min each on 16 vCPUs (Intel Xeon).", "PBEsol+U single point, 2 runs (18 atoms, 6 k-points, spin-polarised): 39 to 59 s each on 4 vCPUs (Intel Xeon).", "PBEsol+U search for the lowest filling of the orbitals (18 atoms, 6 k-points, spin-polarised, light settings): 98 s on 4 vCPUs (Intel Xeon).", "r²SCAN+rVV10 single point with independent-particle optics, 2 runs (18 atoms, 72 k-points, spin-polarised): 6.3 min (1 k-point for the optics, 53 empty bands) and 29 min (117 empty bands, k·p interpolation between the k-points) on 16 vCPUs (Intel Xeon).", "Together these used 16 vCPU-hours."]}}